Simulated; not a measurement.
{"formula": "LuTiGe", "space_group": "P4/nmm", "property": "a calculation that gave no result", "of": {"calculation": "the spins' linear response", "settings": {"transition": "Curie", "functional": "r2SCAN"}}, "method": {"name": "the spins' linear response, for the crystal as relaxed in r²SCAN", "program": "dft"}, "notes": ["The remaining notes are on the crystal's structure and ground state.", "r²SCAN can give a metal moments that are too large, or that the real one lacks, and can choose the wrong order."], "caution": "The crystal's structure or ground state is in some doubt; see the notes after the results.", "structure": {"origin_choice": 2, "cell": {"a": 3.986, "c": 7.513}, "sites": [["Lu", "2c", 0.25, 0.25, 0.3471], ["Ti", "2a", 0.75, 0.25, 0], ["Ge", "2c", 0.25, 0.25, 0.7483]], "relaxed_in": "r²SCAN", "starting_structure": "a calculated one from the Materials Project"}, "ground_state": {"method": "r²SCAN", "program": "dft", "energy_above_hull_meV_per_atom": 0, "magnetic_order": "ferromagnetic"}, "notes_on_the_results": {"notes": ["The calculation in r²SCAN gave no ordering temperature. The response couldn't be completed, as happens where a moment dies on the finer mesh or the state is unstable, so there are no values.", "The remaining notes are on the crystal's structure and ground state.", "Learned potentials relaxed some other structures of this formula and put them higher, and DFT didn't calculate them, so one may still be lower."]}, "run_times": {"this_calculation": ["r²SCAN single point (6 atoms, 128 k-points, spin-polarised, light settings): 12 s on 4 vCPUs (AMD EPYC).", "r²SCAN single point with exchange couplings, stopped by an error (6 atoms, 1,183 k-points, spin-polarised): 2.7 min on 16 vCPUs (AMD EPYC).", "Together these used 45 vCPU-minutes."]}}